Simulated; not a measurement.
{"formula": "Cu3Mn2F12·12H2O", "space_group": "P-1", "property": "a calculation that gave no result", "of": {"calculation": "Bader's analysis"}, "method": {"name": "Bader's analysis, for the crystal as relaxed in r²SCAN+U (U = 3 eV on Cu and 1.7 eV on Mn)", "program": "dft"}, "notes": ["The remaining notes are on the crystal's structure and ground state.", "In our tests on ten oxides and oxychlorides of divalent Cu, the gap in r²SCAN with a U missed measured ones by 0.4 eV on average, and was from 1.0 too narrow to 0.4 too wide.", "r²SCAN+U can choose the wrong magnetic order, or give one to a crystal that really has none.", "Where Cu is beyond divalent, the gap and the moments can be false: r²SCAN with a U gave both to LaCuO₃, whose films are paramagnetic metals (Wang et al., arXiv:2504.07369, 2025)."], "caution": "The crystal's structure or ground state is in some doubt; see the notes after the results.", "structure": {"cell": {"a": 7.49, "b": 7.492, "c": 8.068, "alpha": 89.55, "beta": 87.94, "gamma": 87.23}, "sites": [["Cu", "1a", 0, 0, 0], ["Cu", "1e", 0.5, 0.5, 0], ["Cu", "1f", 0.5, 0, 0.5], ["Mn", "1d", 0.5, 0, 0], ["Mn", "1g", 0, 0.5, 0.5], ["O", "2i", 0.0273, 0.24, 0.0983], ["O", "2i", 0.0754, 0.0956, 0.7833], ["O", "2i", 0.2483, 0.9626, 0.4497], ["O", "2i", 0.2538, 0.5087, 0.9108], ["O", "2i", 0.4255, 0.596, 0.2158], ["O", "2i", 0.4804, 0.2453, 0.4149], ["H", "2i", 0.0163, 0.2103, 0.754], ["H", "2i", 0.026, 0.2342, 0.2231], ["H", "2i", 0.1395, 0.2907, 0.0626], ["H", "2i", 0.2067, 0.1074, 0.7719], ["H", "2i", 0.167, 0.0682, 0.4358], ["H", "2i", 0.1787, 0.8784, 0.5153], ["H", "2i", 0.1691, 0.6105, 0.9322], ["H", "2i", 0.2555, 0.492, 0.7901], ["H", "2i", 0.2966, 0.6035, 0.2444], ["H", "2i", 0.3955, 0.3289, 0.4726], ["H", "2i", 0.4522, 0.2477, 0.2968], ["H", "2i", 0.4717, 0.7163, 0.2303], ["F", "2i", 0.0109, 0.2359, 0.4088], ["F", "2i", 0.088, 0.5867, 0.2939], ["F", "2i", 0.2284, 0.4586, 0.5766], ["F", "2i", 0.282, 0.9047, 0.0333], ["F", "2i", 0.4121, 0.2207, 0.0987], ["F", "2i", 0.4195, 0.1035, 0.7664]], "relaxed_in": "r²SCAN+U (U = 3 eV on Cu and 1.7 eV on Mn)", "starting_structure": "a measured one from the Crystallography Open Database"}, "ground_state": {"method": "r²SCAN+U", "program": "dft", "energy_above_hull_meV_per_atom": 0, "magnetic_order": "ferrimagnetic", "kind_of_order_is_decided_in_this_method": false}, "notes_on_the_results": {"notes": ["The DFT code has no result, since this run didn't finish.", "The remaining notes are on the crystal's structure and ground state.", "The magnetic order is undecided, since the lowest states are too close to rank with confidence.", "The gap depends on the order: in r²SCAN+U and on the same k-points, another state, with opposed spins and no net moment, has a gap that is 0.13 eV wider."]}, "run_times": {"this_calculation": ["r²SCAN+U single point with Bader charges, stopped by an error, 2 runs (53 atoms, 90 k-points, spin-polarised): 4.6 to 4.8 min each on 16 vCPUs (AMD EPYC).", "r²SCAN+U single point with Bader charges, stopped by an error (53 atoms, 90 k-points, spin-polarised): 4.6 min on 32 vCPUs (AMD EPYC).", "Together these used 5.0 vCPU-hours."]}}